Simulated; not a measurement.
{"formula": "GaAl3N4", "space_group": "Pmn2_1", "property": "point defect", "of": {"defect": "interstitial Al"}, "method": {"name": "HSE06 supercell at one k-point, with the atoms held where r²SCAN left them after a search in PBEsol, and corrected for its size", "program": "VASP 6.6.1, with our DFT code for the band gap and the permittivities, and pydefect 0.10.1 for the correction", "known_error": "This sort of defect wasn't checked systematically, but donors' levels deeper than 0.1 eV were 0.3 eV from measured ones on average, and anion vacancies' 0.5 eV."}, "notes": ["Charges from +3 to −3 were calculated, in a supercell of 64 atoms whose images lie 9.7 Å apart. There, at one mean-value k-point, away from Γ, VASP relaxed 45 defect structures with PBEsol, and then, with r²SCAN, the best at each charge that the defect held. A relaxation stops, often at its first step in the second functional, once it is predicted to gain under 4 meV more in the first or 8 meV in the second, and that gain is counted. One that runs out of steps may have up to 50 meV left. The size correction (after Kumagai and Oba) uses a static permittivity of 8.1 to 9.4 by axis.", "Each charge's spin was chosen in PBEsol, at a k-point that splits degenerate levels, so a higher one may be the true one. Only its likeliest places were calculated, so a lower one may have been missed. Only the nearest neighbours are listed, so longer bonds may be left out.", "The remaining notes are on the crystal's structure and ground state.", "The gap in r²SCAN is typically 20 to 30% too narrow, by our tests."], "caution": "Some of these results are doubtful; see the notes after them.", "structure": {"cell": {"a": 6.248, "b": 5.41, "c": 5.039}, "sites": [["Ga", "2a", 0, 0.1661, 0], ["Al", "2a", 0, 0.8314, 0.4996], ["Al", "4b", 0.2499, 0.3339, 0.4995], ["N", "2a", 0, 0.1651, 0.3899], ["N", "2a", 0, 0.8248, 0.876], ["N", "4b", 0.2444, 0.6631, 0.3758]], "relaxed_in": "r²SCAN", "starting_structure": "a calculated one from the Alexandria database"}, "values": {"host_band_gap_eV": 4.96, "stable_charges": [3, 1, 0, -1], "transition_levels": [{"charges": "+3/+1", "above_valence_band_eV": 2.7, "below_conduction_band_eV": 2.26}, {"charges": "+1/0", "above_valence_band_eV": 4.11, "below_conduction_band_eV": 0.86}, {"charges": "0/-1", "above_valence_band_eV": 4.35, "below_conduction_band_eV": 0.62}]}, "ground_state": {"method": "r²SCAN", "program": "our DFT code", "energy_above_hull_meV_per_atom": 2, "magnetic_order": "none"}, "notes_on_the_results": {"notes": ["VASP then ran HSE06 on seven of the defect's structures and on the perfect cell, with the atoms held. Those are the states that were stable in r²SCAN or might become so, and the hybrid hasn't tested any other charge. The valence-band top is the perfect cell's highest level, moved by r²SCAN's step from its k-point to the true top, and the gap of 5.0 eV is HSE06's by our DFT code.", "As the Fermi level rises through the gap, the defect's charge goes from +3 to +1, then 0, then −1. (+3/+1) lies 2.70 eV above the valence-band top and 2.26 eV below the conduction-band bottom. It takes more than one electron at once (negative U), and there the charge +2 lies 0.28 eV higher. (+1/0) lies 4.11 eV above the valence-band top and 0.86 eV below the conduction-band bottom. (0/−1) lies 4.35 eV above the valence-band top and 0.62 eV below the conduction-band bottom.", "At a charge of +3, it has 6 N at 1.92 to 2.27 Å, 1 Ga at 2.31 Å and 2 Al at 2.32 Å. At a charge of +1, it has 4 N at 1.86 to 1.95 Å, and one Ga atom has moved 2.6 Å away from it. At a charge of 0, with one unpaired electron and 48% of the atoms' spin on one Ga, it has 4 N at 1.90 Å, and one Ga atom has moved 3.4 Å away from it. At a charge of −1, it has 4 N at 1.91 Å, and one Ga atom has moved 3.3 Å away from it.", "Where this defect's charge is +2, an atom has left its site, or a carrier lies some way off, so the defect has no clear centre. The size correction's point charge is then put at whichever of several places, among the defect's parts, makes the correction largest. One point charge describes so extended a defect only roughly, so that energy and its levels are less sure.", "At charges of +3, +1, −1 and −3, twelve of the structures began with this Al exchanged with a nearby Ga. Low-lying results were relaxed at neighbouring charges too. The promising ones were relaxed with r²SCAN too, and were to count only where they lay over 0.05 eV below the best other structure. In VASP's runs with r²SCAN, those led to a lower structure than the rest of the search did, by 0.48 eV at +2, 1.12 eV at +1, 1.22 eV at 0, 1.54 eV at −1 and 1.41 eV at −2. At +2 the hybrid was run both on the best of those structures and on the best other one, and took the lower by its own energies. At +2, +1, 0, −1 and −2 this Al has taken the place of one Ga, and lies 0.03 to 0.16 Å from that site. So the defect is there really Al on Ga's site, with an interstitial Ga 2.67 to 3.41 Å away. At +1 that Ga has 3 N at 1.88 to 2.14 Å and 1 Ga at 2.26 Å. No barrier between the forms was calculated, so a higher one may persist, with other levels. Not every stable charge has that form, and a level between two forms holds only in equilibrium, since the atoms have to change places. Once this Al has the site of one Ga, and that atom lies about 3.4 Å away or more, the two are taken as separate defects, and aren't counted here. Those may together cost less.", "The charge 0 is stable by only 0.12 eV, which is within this method's error, so it may not be stable at all. HSE06 often makes so wide a gap too narrow, by a few tenths of an eV or, in the widest, by over 2 eV, so levels may lie further from one edge or both than is given, and one just inside the true gap may be missed.", "Any figure here that rests on the energy at a charge of −2 may be only rough. The size correction takes the defect for one point charge, which fits at least one of its states there poorly."]}, "run_times": {"this_property": ["Our DFT code, r²SCAN single point (16 atoms, 54 k-points): 5 s on 4 vCPUs (AMD EPYC).", "Our DFT code, HSE06 single point (16 atoms, 36 k-points): 19 s on 16 vCPUs (AMD EPYC).", "Our DFT code, r²SCAN single point with band energies (16 atoms, 108 k-points, bands at 4 k-points): 7 s on 4 vCPUs (AMD EPYC).", "Our DFT code, r²SCAN DFPT Γ-point phonons, permittivity and Born charges with their ground state (16 atoms, 54 k-points, further k-points of its own for the field's response): 25 s on 16 vCPUs (AMD EPYC).", "pydefect, finite-size charge corrections, 57 runs: 1 to 4 s each on 4 vCPUs, summing to 2.6 min.", "Its runs, timed or not, include those on the perfect crystal, and the semilocal search for the defect's structures."]}}